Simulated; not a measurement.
{"formula": "Li2PaBr6", "space_group": "P-31m", "property": "refractive index and optical absorption", "method": {"name": "r²SCAN+rVV10 by independent particles, moved to HSE06's gap, without excitons, local fields, phonons or spin–orbit coupling", "program": "dft", "known_error": "We have no test on magnets, and in our tests on 54 other crystals with direct gaps over 1.2 eV, it missed the refractive index measured below the gap by 3% on average."}, "notes": ["Spin–orbit coupling, which is left out, splits a partly filled f shell, and may change the gap and this spectrum markedly.", "The onsets share the error of HSE06's gap. We have no test on such magnets, and in our tests on four magnetic dioxides of actinides HSE06 missed the measured gap by 0.3 eV on average.", "The remaining notes are on the crystal's structure and ground state.", "Few compounds of Pa have been made, so a missing competing phase is likelier than usual.", "A partly filled 5f shell has several states in r²SCAN, and a calculation can end in one that is up to 0.1 eV per atom above the lowest, with another gap and another ranking of the magnetic orders.", "r²SCAN puts the filled 5f levels of protactinium too high and the empty ones too low, so the real gap may be much wider than r²SCAN's, as it was by 1.5 to 2 eV in our tests of three dioxides.", "With spin–orbit coupling a gap in r²SCAN+rVV10 is usually too narrow, so it needn't be nearer the real one than the gap without.", "r²SCAN+rVV10 can choose the wrong magnetic order, or give one to a crystal that really has none."], "caution": "Some of these results are doubtful; see the notes after them.", "values": {"refractive_index_at_long_wavelengths": 1.81, "electronic_permittivity": 3.29, "refractive_index_at_589_nm": 1.84, "refractive_index_at_589_nm_by_polarisation": {"across c": 1.86, "along c": 1.82}, "birefringence_at_long_wavelengths": 0.035, "birefringence_at_589_nm": 0.038, "abbe_number": 38, "onset_of_direct_absorption_at_1_per_μm_eV": 3.38, "onset_above_band_gap_eV": 0.05, "onset_of_direct_absorption_at_10_per_μm_eV": 5.89, "direct_absorption_at_589_nm_per_μm": 0, "efficiency_of_an_ideal_solar_cell_0.5_μm_thick_by_direct_absorption_percent": 0.4}, "structure": {"cell": {"a": 6.869, "c": 6.32}, "sites": [["Li", "2c", "1/3", "2/3", 0], ["Pa", "1a", 0, 0, 0], ["Br", "6k", 0.3397, 0, 0.2463]], "relaxed_in": "r²SCAN+rVV10", "starting_structure": "a guess, made by putting other elements into another crystal's structure, and relaxing or resizing it with learned potentials"}, "ground_state": {"method": "r²SCAN+rVV10", "program": "dft", "energy_above_hull_meV_per_atom": 0, "magnetic_order": "ferromagnetic", "kind_of_order_is_decided_in_this_method": false}, "notes_on_the_results": {"notes": ["Every transition is moved up by 2.09 eV, which makes the least direct gap 3.33 eV, as in HSE06. That is also its band gap.", "The transition across r²SCAN+rVV10's least direct gap, at M, is forbidden or nearly so: its Kane energy 2|p|²/m is under 0.01 eV. No transition at that point up to 3.0 eV higher has a mean Kane energy of 1 eV.", "Some polarisation reaches 1 per μm at 3.37 eV, but from 3.44 to 4.50 eV none does, and only at 4.64 eV do they all. By axis, it is first reached at 3.37 eV across c and 4.64 eV along c. In between, the strongest absorption falls back to 0.00 per μm, at 3.98 eV.", "Up to 10 eV, the mean ε₂, smoothed by 0.1 eV, has peaks of 0.37 at 4.8 eV, 2.3 at 6.4 eV and 4.6 at 8.0 eV.", "The shift exceeds the gap that it corrects, so the strength of the absorption near the edge is uncertain. Where that absorption is strong, the index is uncertain too, even at long wavelengths. In a magnet one shift for all transitions is crude, and those within an ion's own shell, which colour many such crystals, are missing. Local fields would lower the index and the absorption most for light polarised perpendicular to its layers. In our tests on four layered semiconductors, that index less the one within the layers was 0.2 to 0.6 too high, so a large birefringence may be half the real one, and a small one many times too small or of the wrong sign. With Pa, spin–orbit coupling could lower the edge by anything from almost nothing to about 1.2 eV, and no value from this spectrum is corrected for that. If p, d or f levels of Pa form a band edge, spin–orbit coupling mixes them, which can brighten a weak or forbidden transition, though not one that parity forbids, and can shrink the spread between polarisations. r²SCAN+rVV10 misplaces the f levels of Pa, so the transitions from or to them are unreliable.", "A weaker band lies below the main absorption, and the onset at 1 per μm may be either's.", "The remaining notes are on the crystal's structure and ground state.", "The ground state's moments on protactinium are the spins alone, without the orbital moments that spin–orbit coupling brings. The real moments on protactinium, and their order, may be quite different, or they may vanish.", "The magnetic order is undecided, since the lowest states are too close to rank with confidence."]}, "run_times": {"this_property": ["HSE06 single point with band energies, 2 runs (9 atoms, 36 k-points, bands at 7 k-points, spin-polarised): 2.3 to 2.7 min each on 16 vCPUs (Intel Xeon).", "PBEsol+U single point, 2 runs (9 atoms, 12 k-points, spin-polarised): 6 to 9 s each on 4 vCPUs (Intel Xeon).", "PBEsol+U search for the lowest filling of the orbitals (9 atoms, 12 k-points, spin-polarised, light settings): 9 s on 4 vCPUs (Intel Xeon).", "r²SCAN+rVV10 single point with independent-particle optics, 2 runs (9 atoms, 150 k-points, spin-polarised): 31 s (1 k-point for the optics, 27 empty bands) and 2.8 min (59 empty bands, k·p interpolation between the k-points) on 4 vCPUs (AMD EPYC).", "Together these used 95 vCPU-minutes."]}}